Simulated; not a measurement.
{"material": "amorphous SiO₂/largely crystalline HfO₂ with an oxide layer of 75% W and 25% Y", "family": "dipole layers between amorphous silica and largely crystalline hafnia", "design": {"dopant": "Y", "codopant": "W", "share": 75}, "added_cations_1e14_per_cm2": {"W": 5.44, "Y": 1.81}, "method": "Learned potentials made this structure. NEP89 quenched the two films, and PET-MAD relaxed them, and then, with every mass set to 25 u, melted the middle of the stack at 5000 K, held it at 3200 K for 4.5 ps, cooled it to 1400 K in 9 ps and then to 100 K, and relaxed it. r²SCAN at 500 eV (PAW, Γ point, dipole correction) then relaxed it for up to 12 steps, towards 0.12 eV/Å. Atoms tagged 0 stayed where the potentials put them, and those tagged 2 moved as one body. The undoped stacks' and crystalline oxides' values were calculated beforehand in the DFT code, with the same PAW files. A threshold shift is the vacuum step of a blank, which is the same stack with a layer of HfO₂, less this stack's.", "check_against_measurements": "This method missed its check: for six elements, differences between mean shifts were 0.32 V off, where 0.25 was allowed and predicting no change gives 0.44. That supports a large change's direction, and not its size. The other quantities are unchecked. No measured shift was compared for W. Measured with Y alone, in other stacks: −0.14 V for 0.1 nm of its oxide, and −0.22 V for 0.7 nm (Zheng et al., IEEE Transactions on Electron Devices, 2022).", "limits": "There is no silicon channel, gate metal or fixed charge, and the layer was put at the interface by hand. The potentials have no explicit long-range electrostatics. PET-MAD's energies favour large dipoles more than r²SCAN's do, so it probably exaggerates differences between layers. The slab's free faces can set its gap. The melt's height is fixed by an assumed volume for each oxide, which the added thickness mostly repeats.", "note": "This is one small glass. Its step scatters from glass to glass by 0.6 to 1.2 V, depending on the layer, so only the mean of many is a prediction. A state's shares are as the DFT code divides it among the atoms, and another division would give other shares.", "zero_of_the_shifts": "The blank only adds HfO₂ to HfO₂, which should shift nothing, yet its vacuum step lies 0.26 ± 0.05 V from that of the stack with no layer, for an unknown cause. So the zero of these shifts is unsure by about that much, and those from the blank were mostly more negative than the measured ones. This layer's mean shift is negative from the blank and positive from the stack with no layer, so the calculation doesn't show which way it moves a threshold.", "threshold_shift_of_all_cells_V": {"mean": -0.235, "standard_error": 0.076, "cells": 127, "mean_from_the_stack_with_no_layer": 0.027}, "r2SCAN": {"vacuum_step_hafnia_less_silica_eV": -0.88, "slab_gap_eV": 3.081, "highest_filled_state_shares": {"Si": 0.0, "O": 0.95, "Hf": 0.04, "W": 0.0, "Y": 0.0}, "lowest_empty_state_shares": {"Si": 0.0, "O": 0.36, "Hf": 0.04, "W": 0.59, "Y": 0.01}, "threshold_shift_V": -0.721, "largest_force_left_eV_per_angstrom": 0.117, "dopants": {"W": {"effective_coordination_number": 4.39, "oxygen_bond_angstrom": 1.827, "share_of_its_oxygens_on_Si": 0.15, "share_of_its_oxygens_on_Hf": 0.5}, "Y": {"effective_coordination_number": 6.4, "oxygen_bond_angstrom": 2.292, "share_of_its_oxygens_on_Si": 0.0, "share_of_its_oxygens_on_Hf": 0.71}}, "Si_O_Si_bridges": 46, "oxygens_on_one_Si": 4, "O_O_bonds": 0}, "structure_from_the_learned_potentials": {"cell_angstrom": [10.5, 10.5, 30.0], "elements": "Si Si Si Si O Si O O O O O O O O Si O Si O O O O Si Si O Si O Si Si O Si O Si O O Si O O Si Si O Si O O O Si O Si O O O O O O O O Si O O O Si O O O O O O Si O O O Si O O O O Hf Hf Hf O O Hf O Hf O Hf O O Hf O O Hf Hf O O Hf Hf O O Hf Hf O O O O Hf O O Hf O Hf O O Hf O O O O O O O Hf O O O O Hf Hf O O O O O Hf Hf O O O O O O O O Hf Hf O O O W O O O O O W O O O O O W W O W Y O Y W O O O O O O", "tags": "10110101010010101001100110010000001010010001110011011111001011010101111012222222211112211112212111111122111221212121221211121121221112221212222211111111111111111111111111111", "positions_angstrom": [[5.26, 9.859, 11.511], [0.029, 0.477, 6.059], [3.833, 1.79, 11.502], [1.358, 1.118, 9.724], [0.359, 4.674, 5.42], [9.33, 2.594, 10.938], [9.82, 3.483, 7.442], [8.655, 1.22, 11.547], [0.684, 6.24, 7.63], [6.851, 9.653, 11.721], [0.181, 1.954, 5.408], [3.672, 9.9, 7.711], [10.145, 7.59, 9.933], [10.15, 7.222, 5.431], [4.382, 3.943, 9.324], [7.643, 7.976, 5.509], [10.264, 6.26, 8.973], [6.54, 6.491, 7.307], [8.519, 3.264, 5.139], [4.99, 10.214, 9.941], [1.374, 8.28, 11.924], [5.299, 6.483, 8.319], [2.772, 0.63, 7.11], [3.284, 2.513, 12.849], [8.329, 10.137, 11.213], [7.267, 3.893, 7.361], [9.726, 9.904, 8.58], [2.01, 5.117, 10.588], [4.418, 3.445, 7.81], [9.18, 8.419, 5.936], [9.658, 9.838, 5.26], [4.358, 3.107, 6.24], [4.987, 6.878, 5.228], [2.139, 1.494, 8.338], [9.849, 4.99, 13.107], [1.559, 10.446, 6.268], [4.209, 8.64, 11.938], [0.732, 6.16, 6.0], [6.57, 6.749, 5.719], [5.228, 7.954, 8.936], [3.713, 6.039, 5.891], [9.44, 8.628, 7.555], [3.912, 6.239, 7.495], [4.621, 2.816, 10.49], [4.17, 9.17, 9.031], [2.881, 6.399, 11.078], [8.556, 4.02, 8.316], [9.779, 0.637, 7.504], [4.833, 0.741, 12.217], [9.967, 6.442, 12.372], [2.232, 6.563, 5.498], [0.275, 2.188, 10.29], [5.363, 5.26, 9.414], [9.368, 9.089, 11.914], [8.432, 3.194, 9.71], [10.336, 7.839, 11.567], [7.074, 5.351, 5.068], [8.817, 5.601, 8.639], [9.438, 3.753, 12.113], [9.993, 3.36, 5.831], [0.54, 5.287, 9.991], [2.555, 1.044, 10.825], [3.708, 4.437, 5.543], [0.578, 10.191, 9.472], [3.584, 1.677, 6.151], [1.746, 4.2, 11.862], [7.146, 3.866, 5.737], [2.841, 4.353, 9.475], [2.832, 8.63, 9.758], [8.464, 9.993, 9.592], [2.836, 8.011, 11.254], [5.812, 2.971, 5.506], [6.29, 2.732, 18.925], [0.76, 6.654, 24.879], [7.764, 6.653, 24.872], [4.263, 0.035, 23.401], [6.012, 2.699, 24.502], [7.763, 0.036, 23.403], [6.012, 4.17, 23.109], [9.515, 6.698, 22.916], [9.512, 2.699, 24.508], [4.502, 3.8, 17.579], [4.37, 4.594, 15.767], [7.751, 2.861, 20.963], [0.74, 9.587, 19.62], [6.014, 6.697, 22.916], [9.513, 4.17, 23.118], [4.106, 4.32, 19.515], [0.753, 0.345, 21.292], [4.213, 5.559, 21.242], [7.829, 9.485, 19.657], [7.763, 5.284, 23.399], [7.759, 3.847, 24.929], [0.784, 5.542, 21.196], [0.763, 5.286, 23.404], [7.787, 4.262, 19.489], [0.701, 2.89, 21.02], [9.56, 8.244, 19.252], [0.727, 4.273, 19.491], [2.522, 1.682, 20.774], [2.361, 0.324, 19.311], [2.664, 3.308, 15.277], [2.509, 1.45, 22.919], [2.512, 9.423, 23.118], [9.51, 1.768, 20.88], [9.552, 2.887, 19.018], [9.584, 8.735, 15.261], [0.761, 0.037, 23.405], [6.014, 1.447, 22.919], [6.016, 6.861, 20.759], [2.509, 6.701, 22.921], [8.249, 9.656, 17.541], [4.263, 5.285, 23.4], [9.646, 2.566, 15.694], [4.264, 6.652, 24.874], [2.475, 5.64, 19.211], [9.512, 9.421, 23.113], [4.263, 3.844, 24.927], [4.25, 0.366, 21.222], [6.013, 9.419, 23.112], [6.022, 1.557, 20.799], [7.786, 0.313, 21.317], [7.753, 5.521, 21.227], [0.762, 1.404, 24.879], [4.306, 8.026, 20.686], [9.532, 6.886, 20.811], [2.512, 2.698, 24.505], [9.491, 0.327, 19.472], [7.761, 9.095, 24.929], [0.759, 9.096, 24.93], [8.02, 4.264, 17.197], [6.167, 0.125, 19.394], [2.535, 6.971, 20.782], [2.511, 7.949, 24.506], [4.263, 9.094, 24.928], [0.763, 3.847, 24.932], [4.584, 0.856, 17.355], [7.763, 1.404, 24.878], [7.737, 8.036, 21.078], [4.262, 1.402, 24.874], [2.513, 4.171, 23.116], [9.512, 1.45, 22.922], [6.013, 7.947, 24.502], [9.512, 7.948, 24.502], [4.342, 7.599, 17.711], [5.522, 2.934, 15.491], [2.564, 8.621, 16.005], [9.398, 4.259, 16.083], [6.096, 8.813, 16.039], [3.691, 5.158, 13.767], [6.446, 8.027, 18.913], [8.863, 5.097, 14.444], [6.005, 5.374, 19.321], [9.569, 8.422, 16.934], [0.821, 8.094, 21.052], [9.468, 5.46, 19.37], [0.282, 9.836, 17.479], [2.862, 5.847, 16.346], [7.3, 1.444, 16.812], [5.72, 2.158, 17.156], [6.219, 7.467, 17.05], [2.416, 3.113, 19.251], [2.442, 7.393, 17.164], [9.371, 1.108, 17.4], [8.1, 7.118, 16.997], [4.232, 9.618, 19.09], [2.427, 3.943, 13.63], [5.748, 6.022, 16.032], [2.246, 8.249, 18.942], [0.27, 4.586, 17.138], [0.542, 7.209, 17.152], [4.365, 2.835, 20.831], [0.668, 4.592, 14.038]]}, "structure_after_r2SCAN": {"cell_angstrom": [10.5, 10.5, 30.0], "elements": "Si Si Si Si O Si O O O O O O O O Si O Si O O O O Si Si O Si O Si Si O Si O Si O O Si O O Si Si O Si O O O Si O Si O O O O O O O O Si O O O Si O O O O O O Si O O O Si O O O O Hf Hf Hf O O Hf O Hf O Hf O O Hf O O Hf Hf O O Hf Hf O O Hf Hf O O O O Hf O O Hf O Hf O O Hf O O O O O O O Hf O O O O Hf Hf O O O O O Hf Hf O O O O O O O O Hf Hf O O O W O O O O O W O O O O O W W O W Y O Y W O O O O O O", "tags": "10110101010010101001100110010000001010010001110011011111001011010101111012222222211112211112212111111122111221212121221211121121221112221212222211111111111111111111111111111", "positions_angstrom": [[5.237, 9.901, 11.496], [0.029, 0.477, 6.059], [3.771, 1.839, 11.557], [1.345, 1.137, 9.728], [0.359, 4.674, 5.42], [9.319, 2.627, 10.934], [9.82, 3.483, 7.442], [8.638, 1.258, 11.54], [0.684, 6.24, 7.63], [6.831, 9.699, 11.696], [0.181, 1.954, 5.408], [3.672, 9.9, 7.711], [10.152, 7.63, 9.888], [10.15, 7.222, 5.431], [4.343, 3.978, 9.312], [7.643, 7.976, 5.509], [10.265, 6.265, 8.974], [6.54, 6.491, 7.307], [8.519, 3.264, 5.139], [4.97, 10.228, 9.924], [1.353, 8.338, 11.903], [5.299, 6.483, 8.319], [2.772, 0.63, 7.11], [3.288, 2.48, 12.98], [8.307, 10.182, 11.194], [7.267, 3.893, 7.361], [9.726, 9.904, 8.58], [2.014, 5.126, 10.574], [4.418, 3.445, 7.81], [9.18, 8.419, 5.936], [9.658, 9.838, 5.26], [4.358, 3.107, 6.24], [4.987, 6.878, 5.228], [2.139, 1.494, 8.338], [9.843, 5.073, 13.048], [1.559, 10.446, 6.268], [4.184, 8.681, 11.925], [0.732, 6.16, 6.0], [6.57, 6.749, 5.719], [5.226, 7.954, 8.937], [3.713, 6.039, 5.891], [9.44, 8.628, 7.555], [3.912, 6.239, 7.495], [4.51, 2.888, 10.526], [4.165, 9.166, 9.028], [2.839, 6.422, 11.116], [8.556, 4.02, 8.316], [9.779, 0.637, 7.504], [4.82, 0.784, 12.189], [9.921, 6.513, 12.299], [2.232, 6.563, 5.498], [0.249, 2.21, 10.264], [5.368, 5.263, 9.413], [9.352, 9.138, 11.878], [8.408, 3.207, 9.709], [10.323, 7.898, 11.52], [7.074, 5.351, 5.068], [8.817, 5.601, 8.639], [9.434, 3.799, 12.096], [9.993, 3.36, 5.831], [0.522, 5.31, 10.025], [2.511, 1.075, 10.862], [3.708, 4.437, 5.543], [0.572, 10.204, 9.477], [3.584, 1.677, 6.151], [1.88, 4.089, 11.768], [7.146, 3.866, 5.737], [2.823, 4.478, 9.371], [2.823, 8.622, 9.741], [8.452, 10.027, 9.574], [2.815, 8.035, 11.25], [5.812, 2.971, 5.506], [6.07, 3.173, 19.008], [0.765, 6.995, 24.878], [7.769, 6.995, 24.871], [4.268, 0.376, 23.4], [6.017, 3.041, 24.501], [7.768, 0.378, 23.402], [6.018, 4.511, 23.108], [9.52, 7.04, 22.915], [9.517, 3.04, 24.507], [4.418, 4.159, 17.534], [4.344, 4.936, 15.724], [7.746, 3.19, 20.919], [0.752, 9.908, 19.621], [6.019, 7.039, 22.915], [9.518, 4.511, 23.117], [4.165, 4.601, 19.535], [0.753, 0.68, 21.289], [4.233, 5.885, 21.227], [7.822, 9.834, 19.649], [7.768, 5.626, 23.398], [7.764, 4.188, 24.928], [0.804, 5.876, 21.187], [0.768, 5.628, 23.403], [7.785, 4.619, 19.485], [0.703, 3.227, 21.024], [9.551, 8.574, 19.254], [0.754, 4.599, 19.505], [2.52, 2.01, 20.79], [2.37, 0.644, 19.324], [2.617, 3.553, 15.324], [2.514, 1.792, 22.918], [2.517, 9.764, 23.117], [9.51, 2.099, 20.876], [9.568, 3.219, 19.012], [9.609, 9.003, 15.274], [0.766, 0.378, 23.404], [6.02, 1.788, 22.918], [6.016, 7.212, 20.759], [2.514, 7.042, 22.92], [8.259, 9.989, 17.527], [4.268, 5.627, 23.399], [9.578, 2.856, 15.718], [4.269, 6.993, 24.874], [2.502, 5.953, 19.187], [9.517, 9.763, 23.112], [4.268, 4.186, 24.926], [4.256, 0.686, 21.214], [6.018, 9.76, 23.111], [6.003, 1.901, 20.815], [7.789, 0.653, 21.314], [7.754, 5.856, 21.216], [0.767, 1.746, 24.878], [4.307, 8.355, 20.684], [9.536, 7.222, 20.808], [2.518, 3.04, 24.504], [9.5, 0.652, 19.481], [7.766, 9.437, 24.928], [0.764, 9.438, 24.929], [7.945, 4.602, 17.222], [6.175, 0.502, 19.389], [2.543, 7.284, 20.762], [2.516, 8.29, 24.505], [4.268, 9.435, 24.928], [0.768, 4.188, 24.931], [4.55, 1.199, 17.346], [7.768, 1.745, 24.877], [7.734, 8.379, 21.069], [4.267, 1.744, 24.873], [2.518, 4.513, 23.115], [9.517, 1.791, 22.921], [6.018, 8.289, 24.501], [9.517, 8.289, 24.501], [4.332, 7.947, 17.682], [5.506, 3.263, 15.502], [2.517, 8.97, 15.989], [9.317, 4.551, 16.096], [6.128, 9.092, 16.009], [3.732, 5.229, 13.666], [6.414, 8.408, 18.905], [8.873, 5.253, 14.378], [6.024, 5.77, 19.282], [9.577, 8.728, 16.953], [0.827, 8.42, 21.047], [9.483, 5.784, 19.379], [0.288, 10.145, 17.488], [2.855, 6.218, 16.244], [7.279, 1.871, 17.027], [5.653, 2.533, 17.189], [6.214, 7.775, 17.06], [2.443, 3.432, 19.272], [2.449, 7.733, 17.139], [9.394, 1.414, 17.407], [8.098, 7.43, 17.029], [4.246, 9.951, 19.111], [2.46, 4.007, 13.614], [5.736, 6.328, 16.04], [2.26, 8.567, 18.941], [0.221, 4.924, 17.066], [0.55, 7.525, 17.193], [4.335, 3.169, 20.926], [0.721, 4.745, 13.882]]}, "run_times": ["melt and quench of 2 cells with the learned potential PET-MAD, 64 runs (173 atoms): 2,105 to 6,368 s each on 4 vCPUs (AMD EPYC, Intel Xeon).", "r²SCAN relaxation, 128 runs (173 atoms): 142 to 796 s each on 16 vCPUs (AMD EPYC, Intel Xeon).", "HSE06 single point, 4 runs (173 atoms): 520 to 941 s each on 16 vCPUs (AMD EPYC, Intel Xeon)."]}